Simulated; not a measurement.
{"formula": "NaTlUF6", "space_group": "P-31c", "property": "relaxed structure and formation energy", "method": {"name": "r²SCAN+U (U = 1 eV on uranium)", "program": "dft", "known_error": "On oxides and halides of Ce and uranium in our tests, it missed measured formation enthalpies by 0.04 eV per atom on average."}, "notes": ["A learned potential took the relaxation's first steps, and DFT finished it. No distortion of lower symmetry was looked for, except any that an order of spins or orbitals brings, so the crystal may be unstable against one.", "The values with spin–orbit coupling rest on a further run, with no atom moved and the spins started along c. All the others leave it out.", "The hull is built from a list of measured and predicted phases of these elements, in the same method. Most of those were relaxed by a learned potential and then loosely by DFT, which in a few left the potential's cell as it was.", "The energies of the metals with a U, and of O₂, F₂ and Cl₂, each have a shift that is fitted to measured formation enthalpies.", "In our tests on fluorides of Cr and Co, the method favoured the metal's higher valence by about 0.2 eV per metal atom, which bears on the energy above the hull.", "The formation energy is relative to bcc Na, hcp Tl, uranium's fitted energy and F₂'s fitted energy.", "Our list of phases has no other structure of this formula, so none was compared.", "The moments on uranium are the spins alone, without the orbital moment, which opposes the spin and is usually as large or larger. The real moments on uranium, and their order, may be quite different, or they may vanish.", "Uranium has no stable isotope, so this crystal is radioactive.", "The formation energy isn't corrected for spin–orbit coupling.", "In our tests on UO₂, CeO₂ and CeF₃, the gap in r²SCAN+U was about 1 to 3 eV too narrow (against the measured gaps in Chen and Kaltsoyannis, J. Phys. Chem. C 126, 11426, 2022; Lukens et al., Chemical Science, 2023; and Itoh et al., Journal of Luminescence, 2009).", "With spin–orbit coupling a gap in r²SCAN+U is usually too narrow, so it needn't be nearer the real one than the gap without.", "r²SCAN+U can choose the wrong magnetic order, or give one to a crystal that really has none."], "caution": "Some of these results are doubtful; see the notes after them.", "structure": {"cell": {"a": 6.056, "c": 11.445}, "sites": [["Na", "2c", "1/3", "2/3", 0.25], ["Tl", "2b", 0, 0, 0], ["U", "2d", "2/3", "1/3", 0.25], ["F", "12i", 0.0154, 0.3814, 0.6456]], "relaxed_in": "r²SCAN+U (U = 1 eV on uranium)", "before_relaxation": {"source": "a calculated one from the Alexandria database", "space_group": "P-31c", "cell": {"a": 6.198, "c": 11.293}, "sites": [["Na", "2c", "1/3", "2/3", 0.25], ["Tl", "2b", 0, 0, 0], ["U", "2d", "2/3", "1/3", 0.25], ["F", "12i", 0.0215, 0.3817, 0.6467]]}}, "values": {"formation_energy_eV_per_atom": -3.273, "energy_above_hull_meV_per_atom": 99, "band_gap_eV": 2.16, "gap_is_direct": true, "least_direct_gap_eV": 2.16, "density_g_per_cm3": 5.29, "volume_Å3_per_atom": 20.19, "magnetic_order": "ferromagnetic", "kind_of_order_is_decided_in_this_method": false, "net_moment_μB_per_formula_unit": 2.0, "band_gap_with_spin_orbit_eV": 1.77, "dimensions_of_bonding": 3, "is_polar": false, "nearest_neighbours_Å": {"U–F": 2.19, "Na–F": 2.31, "Tl–F": 2.81}, "neighbours": {"Na": "6 F at 2.31 Å [NaF₆ octahedron, angles 76 to 96°]", "Tl": "6 F at 2.81 Å [TlF₆ octahedron]", "U": "6 F at 2.19 Å [UF₆ octahedron, angles 81 to 94°]", "F": "1 U at 2.19 Å, 1 Na at 2.31 Å and 1 Tl at 2.81 Å"}, "shortest_distances_of_other_pairs_Å": {"Na–U": 3.5}, "lowest_mixture_of_other_formulas": [{"formula": "Na2UF6", "space_group": "P3", "share_of_atoms": 0.5, "formation_energy_eV_per_atom": -3.619, "structure_is_from": "the Materials Project"}, {"formula": "TlUF5", "space_group": "P2_1/c", "share_of_atoms": 0.389, "formation_energy_eV_per_atom": -3.477}, {"formula": "TlF", "space_group": "Pbcm", "share_of_atoms": 0.111, "formation_energy_eV_per_atom": -1.893, "structure_is_from": "the Materials Project"}], "energy_above_that_mixture_meV_per_atom": 99}, "notes_on_the_results": {"notes": ["The lowest orders that were compared lie within 1 meV per magnetic atom of each other, so in this method the crystal would order only below about 10 K, if at all, unless other pairs of spins couple more strongly.", "Through its 6 F, Na shares edges with 3 U, and corners with 6 Tl. Through its 6 F, Tl shares corners with 6 Na and 6 U. Through its 6 F, U shares edges with 3 Na, and corners with 6 Tl.", "The magnetic order is undecided, since the lowest states are too close to rank with confidence.", "Occupations of the f shells' natural orbitals, out of 1 for each spin, with U = 1 eV on uranium: U, majority 1.00, 0.99, 0.11 × 2, 0.08, 0.04 × 2 and minority 0.09, 0.08 × 2, 0.04 × 2, 0.03, 0.00. These 5f orbitals are found without spin–orbit coupling, which would mix them, so the real states are combinations of them.", "The electrons with a U may settle in several states, and this is the lowest that a search found in this cell.", "The band gap is direct, at Γ. Both edges of the gap belong to the majority spin. The conduction bands are as low at a point near k = (0.26, 0.24, 0.06), to within 0.01 eV. Here k is in the reciprocal axes of the conventional cell."]}, "run_times": {"relaxation_and_ground_state": ["The learned potential PET-OMat, first guess at the structure, which DFT may not use (18 atoms): 8 s on 4 vCPUs (AMD EPYC).", "r²SCAN+U single point, 7 runs (18 atoms): from 18 s (32 k-points, light settings) to 61 s (32 k-points, spin-polarised) on 4 vCPUs (Intel Xeon), summing to 4.5 min.", "r²SCAN+U single point, 4 runs (36 atoms, 16 k-points, spin-polarised, light settings): 16 to 63 s each on 16 vCPUs, summing to 2.4 min.", "r²SCAN+U search for the lowest filling of the orbitals, 2 runs (18 atoms, 12 k-points, spin-polarised, light settings): 18 to 29 s each on 4 vCPUs (Intel Xeon).", "r²SCAN+U relaxation, 3 runs (18 atoms, spin-polarised): from 58 s (144 k-points, 2 steps) to 2.2 min (32 k-points, 12 steps) on 16 vCPUs (Intel Xeon), summing to 4.8 min.", "r²SCAN+U single point with band energies, 2 runs (18 atoms, 144 k-points, spin-polarised): 45 s (bands at 44 k-points) and 51 s (bands at 39 k-points) on 16 vCPUs (Intel Xeon).", "r²SCAN+U single point with band energies (18 atoms, 32 k-points, bands at 10 k-points, spin-polarised): 72 s on 4 vCPUs (Intel Xeon).", "r²SCAN+U+SOC single point with band energies, 2 runs (18 atoms, 32 k-points): 2.2 min (bands at 10 k-points) and 10 min (with a search for the band edges over many further k-points) on 16 vCPUs (Intel Xeon).", "Together these used 6.1 vCPU-hours."]}}